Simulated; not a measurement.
{"formula": "La3Mg2Pd3", "space_group": "P6_3/mcm", "property": "optical response and colour of a metal", "method": {"name": "r²SCAN", "program": "dft", "known_error": "In our tests on 21 metals, its reflectance near 633 nm missed the measured one by 4 percentage points in the median, but by 19 to 28 in copper, TiN and AuAl₂, and in an earlier test by 38 in VN."}, "notes": ["The spectrum is that of independent particles, without local fields or spin–orbit coupling. The free electrons' damping isn't calculated, but taken as 0.1 eV. The transitions between bands are smeared by 0.1 eV, and their lifetimes, which would smooth peaks and dips, are left out.", "A reflectance is a flat surface's at normal incidence, and the colour is that of its mirror reflection in daylight. They and ε are means over polarisations. The film is free-standing and has that mean ε, and the sunlight is AM1.5G. The sphere is far smaller than the wavelength, and a value for a range is a mean over photon energy. The dip is the lowest clear local minimum from 390 to 750 nm, and its place is only rough.", "r²SCAN misplaces the f levels of La, so the transitions from or to them are unreliable.", "The lowest plasmon is taken as the first energy at which ε₁ rises through zero with an ε₂ under 2, or under 5 if that zero is sharp. The strongest peak of energy loss can lie far higher. Over 8 eV ε₁ often grazes zero, so the plasmon can be many eV wide, and another zero could have counted. Its energy hasn't been tested against measurement."], "structure": {"cell": {"a": 8.653, "c": 6.008}, "sites": [["La", "6g", 0.2713, 0, 0.25], ["Mg", "4d", "1/3", "2/3", 0], ["Pd", "6g", 0.601, 0, 0.25]], "relaxed_in": "r²SCAN", "starting_structure": "a calculated one from the Alexandria database"}, "values": {"unscreened_plasma_energy_of_free_electrons_eV": 2.5, "polarisation_of_plasmon_and_onset": "none, as they are those of the mean ε", "lowest_plasmon_eV": 10.99, "interband_onset_eV": null, "reflectance_percent": {"450 nm": 43, "550 nm": 60, "633 nm": 55, "650 nm": 56}, "permittivity_at_633_nm": {"ε1": -4.3, "ε2": 16}, "dip_in_reflectance": {"wavelength_nm": 430, "reflectance_percent": 39}, "interband_ε2": {"0.5 eV": 91, "0.75 eV": 61, "1 eV": 37, "1.25 eV": 27, "1.5 eV": 20, "2 eV": 15, "3 eV": 10, "5 eV": 6.2}, "plasmonic_quality_−ε1/ε2_at_633_nm": 0.27, "colour_CIELAB": {"L*": 80, "a*": -7, "b*": 14, "C*": 16}, "sunlight_absorbed_by_an_opaque_piece_percent": 40, "daylight_through_a_10_nm_film_percent": 31, "width_of_hyperbolic_range_eV": 0.0, "absorption_of_a_small_sphere_in_water_um2_per_um3": {"400 to 700 nm": 23, "700 to 1350 nm": 5.9}, "mean_interband_ε2_from_800_to_2500_nm": 44}, "ground_state": {"method": "r²SCAN", "program": "dft", "energy_above_hull_meV_per_atom": 48, "magnetic_order": "none"}, "notes_on_the_results": {"notes": ["The mean ε₁ first rises through zero at 2.84 eV, but with an ε₂ of 8.5 that is too damped to count as a plasmon. The lowest zero that is sharp, or has little loss, is the plasmon at 10.99 eV.", "Up to 8 eV, the mean ε₂ of the transitions between bands has a local peak of 10 at 3.6 eV. It is already over 1 at 0.3 eV, the lowest energy that is looked at, so no onset is given. A clear window, in which it stays under 1 just above the plasmon, is looked for only where the plasmon lies under 5 eV.", "At 633 nm, by axis, ε is −2.2 + 15i across c and −8.4 + 18i along c. Depending on the polarisation, it reflects 52% across c and 63% along c, a contrast of 11 points.", "The absorption of a small sphere of it in water has no strong, clear peak between 0.5 and 5 eV, but rises to 79 μm² per μm³ by 5 eV. The sphere's plasmon needs ε₁ near −3.5 and a small ε₂.", "From 0.3 eV, the lowest energy that is looked at, to 0.58 eV, ε₁ is negative for one polarisation and positive for another, and that is the widest of several such stretches. But to count as hyperbolic it has to be larger in size than ε₂ in both, and no such range is 0.05 eV wide. Within that stretch it comes nearest at 0.39 eV, where ε is −23 + 110i across c and 19 + 93i along c."]}, "run_times": {"this_property": ["r²SCAN single point with independent-particle optics (16 atoms, 175 k-points, 318 bands, k·p interpolation between the k-points): 2.6 min on 4 vCPUs (AMD EPYC)."]}}